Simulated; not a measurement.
{"formula": "MgTa2O6", "space_group": "P4_2/mnm", "property": "the electronic and static permittivities, Born charges and optical vibrations at Γ", "method": {"name": "the dielectric response, starting from the crystal as relaxed in r²SCAN+rVV10", "program": "our DFT code", "run_in": "r²SCAN+rVV10", "as_run": ["Our DFT code calculated the response to a field by perturbation theory in r²SCAN, and the vibrations at Γ from displacements in r²SCAN+rVV10, for the relaxed crystal."], "by_quantity": ["birefringence: r²SCAN, of the electrons alone, at long wavelengths; in size", "electronic permittivity: r²SCAN", "refractive index: r²SCAN, of the electrons alone, at long wavelengths"], "in_general": "Perturbation theory gives the electronic permittivity and, except in most magnets, the Born charges. Where it can't take the ground state's functional, another stands in. Harmonic vibrations give the ions' part. Against measurements, r²SCAN's electronic permittivity was typically 5% off (HSE06's 2%), at worst 31% high or 66% low, and the top frequency 3%. Across 120 crystals, r²SCAN's static permittivity was typically 4% off below 20, and 21% above. Our DFT code gives the electrons' response and force constants. A repeat uses VASP. Our own scripts take slopes where runs give only forces or Berry phases, impose symmetry and sum rules, find the modes, and apply Gonze and Lee's formulas."}, "notes": ["Our DFT code calculated the response to a field by perturbation theory in r²SCAN, and the vibrations at Γ from displacements in r²SCAN+rVV10, for the relaxed crystal."], "structure": {"cell": {"a": 4.71, "c": 9.177}, "sites": [["Mg", "2a", 0, 0, 0], ["Ta", "4e", 0, 0, 0.3323], ["O", "4f", 0.3099, 0.3099, 0], ["O", "8j", 0.2979, 0.2979, 0.3248]], "relaxed_in": "r²SCAN+rVV10", "starting_structure": "a measured one from the Crystallography Open Database"}, "values": {"electronic_permittivity": "4.69 (in r²SCAN)", "static_permittivity": 30.3, "refractive_index": "2.165 (in r²SCAN)", "birefringence": "0.098 (in r²SCAN)", "lowest_optical_vibration_at_Γ_in_cm⁻¹": 29, "highest_vibration_at_Γ_without_the_longitudinal_shift_in_cm⁻¹": 897, "highest_vibration_at_Γ_with_the_longitudinal_shift_in_cm⁻¹": 897}, "notes_on_the_results": {"notes": ["Electronic permittivity ε∞, with the ions held: 4.54 in the plane of a and b and 4.97 along c, with a mean of 4.69. Well below the gap and above the vibrations, the mean gives a refractive index of 2.165, and the birefringence is 0.098, with the higher index for a field along c.", "Born charges in e, as means over directions: Mg +2.36 (principal values +2.07, +2.48 and +2.54), Ta +7.12 (principal values +6.06, +7.57 and +7.72), O1 −2.59 (principal values −4.08, −2.41 and −1.28), O2 −2.85 (principal values −5.30, −1.90 and −1.35).", "Static permittivity, with the ions free and the cell held: 29.8 in the plane of a and b and 31.2 along c, with a mean of 30.3. Of the 25.6 that the ions add to the mean, 12.9 comes from the vibration at 216 cm⁻¹ (kinetic energy 75% O and 22% Ta), 8.13 from that at 282 cm⁻¹ (78% O and 22% Ta) and 2.18 from that at 528 cm⁻¹ (93% O). The polar vibrations' mean frequency, weighted by what each adds and taken over inverse squares, is 251 cm⁻¹.", "Optical vibrations at Γ, without the longitudinal shift, run from 29 to 897 cm⁻¹, and number 51. The lowest one's kinetic energy is 99% Ta, and the highest one's 99% O. With the field that a long polar wave brings, the polar vibrations reach 890 cm⁻¹ at most, so the highest frequency is still the 897 of one that isn't polar."]}, "run_times": {"this_calculation": ["Our DFT code, r²SCAN+rVV10 finite-difference Γ-point phonons with their ground state (18 atoms, 75 k-points): 39 s on 16 vCPUs (AMD EPYC).", "Our DFT code, r²SCAN DFPT permittivity and Born charges with their ground state (18 atoms, 75 k-points, 75-point k-mesh for the density and further k-points of its own for the field's response): 32 s on 16 vCPUs (Intel Xeon).", "Together these used 19 vCPU-minutes."]}}